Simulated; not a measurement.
{"formula": "RbMgF3", "space_group": "P6_3/mmc", "property": "electronic permittivity and Born charges", "method": {"name": "HSE06 perturbation theory, with the ions held, on the structure from r²SCAN", "program": "dft", "known_error": "In our tests of HSE06 on 19 crystals without moments, the electronic permittivity was typically 2% from the measured one, and at worst 35% too low."}, "notes": ["The indices and the reflectance, at normal incidence, hold well below the gap and above the vibrations, and the polarisability is by Clausius and Mossotti's relation. A single permittivity is a mean over directions, and the single index and the reflectance follow from the mean electronic permittivity. The principal indices are listed lowest first, and the birefringence is their spread.", "Tensors have x along a and y in the plane of a and b, and a Born tensor is that of the atom at its site's listed position, with a row for each direction of the field. An element's sites are numbered in the structure's order.", "The structure's stability wasn't tested in HSE06.", "The remaining notes are on the crystal's structure and ground state.", "The gap of a halide in r²SCAN is typically 25 to 35% too narrow, by our tests."], "values": {"electronic_permittivity": 2.06, "refractive_index": 1.44, "principal_refractive_indices": [1.434, 1.436, 1.436], "birefringence": 0.002, "reflectance_below_the_gap": 0.032, "electronic_polarisability_Å3_per_formula_unit": 4.34, "electronic_permittivity_tensor": [[2.06, 0, 0], [0, 2.06, 0], [0, 0, 2.06]], "born_charges_e": [{"site": "Rb1", "mean": 1.24, "tensor": [[1.26, 0, 0], [0, 1.26, 0], [0, 0, 1.2]]}, {"site": "Rb2", "mean": 1.25, "tensor": [[1.25, 0, 0], [0, 1.25, 0], [0, 0, 1.24]]}, {"site": "Mg1", "mean": 2.08, "tensor": [[2.08, 0, 0], [0, 2.08, 0], [0, 0, 2.09]]}, {"site": "Mg2", "mean": 2.02, "tensor": [[2.0, 0, 0], [0, 2.0, 0], [0, 0, 2.05]]}, {"site": "F1", "mean": -1.09, "tensor": [[-1.01, 0, 0], [0, -1.13, 0], [0, 0, -1.13]]}, {"site": "F2", "mean": -1.1, "tensor": [[-1.01, 0, 0], [0, -1.19, -0.13], [0, -0.13, -1.08]]}]}, "structure": {"cell": {"a": 5.827, "c": 14.191}, "sites": [["Rb", "2b", 0, 0, 0.25], ["Rb", "4f", "1/3", "2/3", 0.0977], ["Mg", "2a", 0, 0, 0], ["Mg", "4f", "1/3", "2/3", 0.6528], ["F", "6h", 0.5202, 0.0404, 0.25], ["F", "12k", 0.1659, 0.3318, 0.5797]], "relaxed_in": "r²SCAN", "starting_structure": "a calculated one from the Materials Project"}, "ground_state": {"method": "r²SCAN", "program": "dft", "energy_above_hull_meV_per_atom": 0, "magnetic_order": "none"}, "run_times": {"this_property": ["HSE06 single point (30 atoms, 9 k-points): 7 s on 16 vCPUs (AMD EPYC).", "HSE06 DFPT permittivity and Born charges with their ground state (30 atoms, 9 k-points, further k-points of its own for the field's response): 42 s on 16 vCPUs (AMD EPYC).", "Together these used 13 vCPU-minutes."]}}